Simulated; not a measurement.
{"material": "amorphous SiO₂/largely crystalline HfO₂ with an oxide layer of 50% Al and 50% P", "family": "dipole layers between amorphous silica and largely crystalline hafnia", "design": {"dopant": "P", "codopant": "Al", "share": 50}, "added_cations_1e14_per_cm2": {"Al": 3.63, "P": 3.63}, "method": "Learned potentials made this structure. NEP89 quenched the two films, and PET-MAD relaxed them, and then, with every mass set to 25 u, melted the middle of the stack at 5000 K, held it at 3200 K for 4.5 ps, cooled it to 1400 K in 9 ps and then to 100 K, and relaxed it. r²SCAN at 500 eV (PAW, Γ point, dipole correction) then relaxed it for up to 12 steps, towards 0.12 eV/Å. Atoms tagged 0 stayed where the potentials put them, and those tagged 2 moved as one body. The undoped stacks' and crystalline oxides' values were calculated beforehand in the DFT code, with the same PAW files. A threshold shift is the vacuum step of a blank, which is the same stack with a layer of HfO₂, less this stack's. In trials with P alone, no chain of bonds joined the silica to the hafnia in 3 of 16 cells. The shift of such a cell is that of two separate faces with the oxide between them, and not of a bonded gate stack.", "check_against_measurements": "This method missed its check: for six elements, differences between mean shifts were 0.32 V off, where 0.25 was allowed and predicting no change gives 0.44. That supports a large change's direction, and not its size. The other quantities are unchecked. Measured with Al alone, in other stacks: +40 mV for each 10¹⁴/cm² (Suarez-Segovia et al., IEEE Electron Device Letters), and +0.12 V for 0.56 nm of its oxide (Zheng et al., IEEE Transactions on Electron Devices, 2022). No measured shift was compared for P.", "limits": "There is no silicon channel, gate metal or fixed charge, and the layer was put at the interface by hand. The potentials have no explicit long-range electrostatics. PET-MAD's energies favour large dipoles more than r²SCAN's do, so it probably exaggerates differences between layers. The slab's free faces can set its gap. The melt's height is fixed by an assumed volume for each oxide, which the added thickness mostly repeats.", "note": "This is one small glass. Its step scatters from glass to glass by 0.6 to 1.2 V, depending on the layer, so only the mean of many is a prediction. A state's shares are as the DFT code divides it among the atoms, and another division would give other shares.", "zero_of_the_shifts": "The blank only adds HfO₂ to HfO₂, which should shift nothing, yet its vacuum step lies 0.26 ± 0.05 V from that of the stack with no layer, for an unknown cause. So the zero of these shifts is unsure by about that much, and those from the blank were mostly more negative than the measured ones. This layer's mean shift is negative from the blank and positive from the stack with no layer, so the calculation doesn't show which way it moves a threshold.", "threshold_shift_of_all_cells_V": {"mean": -0.025, "standard_error": 0.11, "cells": 124, "mean_from_the_stack_with_no_layer": 0.246}, "r2SCAN": {"vacuum_step_hafnia_less_silica_eV": -2.513, "slab_gap_eV": 3.678, "highest_filled_state_shares": {"Si": 0.03, "O": 0.96, "Hf": 0.0, "Al": 0.0, "P": 0.0}, "lowest_empty_state_shares": {"Si": 0.0, "O": 0.4, "Hf": 0.6, "Al": 0.0, "P": 0.0}, "threshold_shift_V": 0.581, "largest_force_left_eV_per_angstrom": 0.054, "dopants": {"Al": {"effective_coordination_number": 3.91, "oxygen_bond_angstrom": 1.761, "share_of_its_oxygens_on_Si": 0.2, "share_of_its_oxygens_on_Hf": 0.47}, "P": {"effective_coordination_number": 3.95, "oxygen_bond_angstrom": 1.539, "share_of_its_oxygens_on_Si": 0.07, "share_of_its_oxygens_on_Hf": 0.53}}, "Si_O_Si_bridges": 45, "oxygens_on_one_Si": 6, "O_O_bonds": 0}, "structure_from_the_learned_potentials": {"cell_angstrom": [10.5, 10.5, 30.0], "elements": "Si O O O O Si Si O O O Si O Si O O Si Si O Si Si O O O O O O O Si O O Si O O O O O O O Si O Si Si O O Si O Si O O O O Si O O O O Si O O O Si O O Si O O Si O O Si Si Si O Hf Hf O O O O O O O O Hf O Hf O O O O O Hf O Hf O Hf O O O O O Hf Hf O O Hf Hf O O O O O Hf Hf O O O O Hf Hf O O O O Hf Hf O O O O Hf Hf O O Hf Hf O Hf Hf O O O Hf O O O O O O Al O P O Al O Al P O Al O P O O P O O O O", "tags": "000001011011011100101010101100101100001101100101011011011110000110100100221222121111112221212121122121112212111222111122122112111222222112212211111111111111111111111111", "positions_angstrom": [[2.89, 8.423, 6.072], [7.888, 6.806, 6.42], [8.286, 2.009, 7.398], [9.665, 8.575, 5.924], [4.387, 8.602, 5.496], [9.314, 1.842, 12.829], [6.776, 9.222, 8.953], [4.244, 3.436, 10.093], [4.444, 6.128, 17.51], [8.072, 8.752, 8.089], [0.493, 10.085, 12.467], [0.153, 5.871, 10.6], [1.938, 3.24, 7.139], [7.365, 10.438, 9.861], [8.803, 6.511, 13.358], [9.106, 5.97, 10.161], [1.843, 8.073, 8.613], [3.144, 2.26, 6.659], [7.907, 6.549, 12.044], [1.388, 6.0, 6.613], [6.115, 1.905, 10.844], [4.971, 0.527, 5.906], [2.004, 9.622, 12.857], [1.742, 9.541, 5.714], [8.116, 5.127, 11.194], [8.966, 5.626, 8.608], [8.542, 7.4, 10.728], [8.822, 3.402, 15.575], [0.643, 9.047, 8.071], [0.4, 2.81, 6.834], [0.387, 1.6, 10.433], [2.182, 4.626, 6.376], [4.132, 8.17, 12.225], [9.025, 2.844, 14.054], [7.006, 9.18, 5.661], [5.868, 2.868, 6.351], [1.496, 6.551, 8.145], [10.315, 5.756, 6.316], [2.725, 8.195, 12.985], [5.912, 8.29, 10.02], [8.16, 8.385, 6.495], [6.905, 0.566, 11.304], [7.996, 0.986, 12.408], [10.125, 0.452, 6.444], [8.85, 5.644, 6.984], [1.814, 2.355, 10.806], [0.329, 9.528, 6.534], [2.026, 7.795, 10.186], [4.987, 1.571, 8.41], [9.822, 2.426, 11.37], [1.825, 6.925, 12.525], [9.874, 1.693, 7.416], [0.555, 0.075, 10.928], [6.023, 9.914, 12.042], [2.157, 7.042, 5.636], [6.441, 7.168, 12.329], [5.631, 8.39, 11.631], [2.521, 5.076, 10.825], [9.96, 8.907, 12.654], [5.635, 9.435, 7.826], [4.702, 1.822, 6.817], [6.578, 3.609, 8.712], [3.113, 8.473, 7.688], [1.609, 6.397, 11.002], [0.009, 0.863, 13.358], [1.97, 3.516, 8.723], [2.648, 3.602, 10.17], [10.328, 1.296, 8.9], [8.047, 4.34, 6.52], [5.522, 2.639, 9.539], [7.188, 3.207, 7.242], [5.518, 9.542, 6.213], [3.438, 2.112, 22.676], [10.438, 0.642, 24.069], [1.433, 7.775, 19.005], [6.934, 2.112, 22.681], [5.183, 4.599, 24.446], [5.189, 7.041, 24.497], [5.429, 3.386, 20.741], [5.19, 9.849, 24.442], [10.367, 1.348, 19.009], [5.194, 5.927, 20.531], [8.678, 6.058, 20.435], [3.395, 10.247, 20.338], [1.939, 7.718, 16.979], [10.348, 4.904, 20.34], [10.435, 4.64, 22.489], [10.432, 7.363, 22.684], [10.443, 9.891, 22.485], [8.673, 8.785, 20.872], [1.691, 9.846, 24.44], [5.247, 7.517, 19.177], [3.435, 4.641, 22.49], [3.196, 5.364, 20.561], [10.436, 2.115, 22.683], [6.941, 4.828, 20.291], [1.682, 8.895, 20.75], [3.436, 7.361, 22.686], [8.684, 4.6, 24.445], [8.697, 3.475, 20.61], [6.94, 7.359, 22.678], [1.654, 2.301, 19.196], [8.652, 7.617, 19.051], [10.455, 6.327, 18.409], [1.69, 1.788, 24.492], [3.439, 0.642, 24.067], [6.35, 5.094, 16.92], [8.682, 7.044, 24.504], [5.197, 8.602, 20.934], [6.368, 1.092, 18.575], [8.408, 0.772, 20.266], [3.442, 9.886, 22.486], [6.936, 5.893, 24.073], [8.684, 3.23, 22.971], [1.88, 1.651, 17.155], [10.245, 8.932, 18.922], [1.35, 6.238, 20.555], [0.222, 3.824, 18.618], [6.935, 0.644, 24.072], [8.686, 8.479, 22.969], [5.197, 0.689, 20.904], [1.684, 4.596, 24.445], [8.69, 9.852, 24.437], [3.279, 7.131, 19.46], [8.506, 2.225, 18.752], [1.686, 8.477, 22.968], [6.974, 8.728, 18.988], [1.646, 0.894, 20.682], [2.168, 5.042, 16.745], [5.184, 1.793, 24.499], [5.185, 3.232, 22.971], [5.189, 8.478, 22.97], [1.68, 7.038, 24.498], [6.937, 9.889, 22.488], [10.431, 5.892, 24.074], [6.828, 10.056, 20.457], [1.697, 3.668, 20.81], [1.687, 3.23, 22.969], [3.433, 5.891, 24.076], [4.548, 3.947, 16.656], [8.684, 1.792, 24.498], [6.937, 4.637, 22.49], [10.335, 10.315, 20.396], [2.19, 9.976, 18.36], [8.773, 2.282, 16.784], [3.227, 4.289, 18.799], [6.528, 6.912, 15.945], [9.948, 4.507, 15.954], [6.892, 6.25, 18.624], [9.416, 7.994, 13.985], [2.814, 8.017, 14.662], [7.331, 8.23, 16.046], [4.585, 9.445, 18.738], [5.439, 10.381, 17.523], [0.315, 8.038, 15.11], [5.219, 1.999, 19.714], [3.547, 4.858, 17.37], [7.041, 3.766, 18.516], [0.422, 4.982, 17.255], [8.472, 7.959, 17.036], [2.491, 0.273, 17.058], [6.379, 9.376, 16.461], [7.372, 4.145, 15.609], [1.673, 8.382, 15.657], [3.962, 0.348, 16.638], [7.979, 8.674, 14.745], [1.738, 9.961, 15.895], [3.596, 1.604, 19.235]]}, "structure_after_r2SCAN": {"cell_angstrom": [10.5, 10.5, 30.0], "elements": "Si O O O O Si Si O O O Si O Si O O Si Si O Si Si O O O O O O O Si O O Si O O O O O O O Si O Si Si O O Si O Si O O O O Si O O O O Si O O O Si O O Si O O Si O O Si Si Si O Hf Hf O O O O O O O O Hf O Hf O O O O O Hf O Hf O Hf O O O O O Hf Hf O O Hf Hf O O O O O Hf Hf O O O O Hf Hf O O O O Hf Hf O O O O Hf Hf O O Hf Hf O Hf Hf O O O Hf O O O O O O Al O P O Al O Al P O Al O P O O P O O O O", "tags": "000001011011011100101010101100101100001101100101011011011110000110100100221222121111112221212121122121112212111222111122122112111222222112212211111111111111111111111111", "positions_angstrom": [[2.89, 8.423, 6.072], [7.888, 6.806, 6.42], [8.286, 2.009, 7.398], [9.665, 8.575, 5.924], [4.387, 8.602, 5.496], [9.334, 1.776, 12.789], [6.776, 9.222, 8.953], [4.252, 3.436, 10.092], [4.462, 6.095, 17.408], [8.072, 8.752, 8.089], [0.557, 10.046, 12.421], [0.154, 5.842, 10.604], [1.938, 3.24, 7.139], [7.356, 10.442, 9.854], [8.837, 6.458, 13.351], [9.112, 5.96, 10.155], [1.843, 8.073, 8.613], [3.144, 2.26, 6.659], [7.929, 6.531, 12.043], [1.388, 6.0, 6.613], [6.121, 1.91, 10.847], [4.971, 0.527, 5.906], [2.064, 9.594, 12.84], [1.742, 9.541, 5.714], [8.111, 5.12, 11.178], [8.966, 5.626, 8.608], [8.573, 7.392, 10.745], [8.87, 3.367, 15.5], [0.643, 9.047, 8.071], [0.4, 2.81, 6.834], [0.414, 1.58, 10.41], [2.182, 4.626, 6.376], [4.153, 8.106, 12.169], [9.058, 2.793, 13.999], [7.006, 9.18, 5.661], [5.868, 2.868, 6.351], [1.496, 6.551, 8.145], [10.315, 5.756, 6.316], [2.762, 8.152, 12.938], [5.949, 8.26, 10.014], [8.16, 8.385, 6.495], [6.895, 0.558, 11.293], [8.006, 0.932, 12.396], [10.125, 0.452, 6.444], [8.85, 5.644, 6.984], [1.827, 2.348, 10.801], [0.329, 9.528, 6.534], [2.018, 7.786, 10.189], [4.987, 1.571, 8.41], [9.83, 2.373, 11.347], [1.827, 6.9, 12.514], [9.874, 1.693, 7.416], [0.625, 0.053, 10.893], [5.993, 9.91, 12.018], [2.157, 7.042, 5.636], [6.486, 7.187, 12.354], [5.656, 8.37, 11.614], [2.53, 5.067, 10.82], [10.056, 8.843, 12.611], [5.635, 9.435, 7.826], [4.702, 1.822, 6.817], [6.578, 3.609, 8.712], [3.113, 8.473, 7.688], [1.608, 6.379, 10.985], [0.034, 0.804, 13.318], [1.97, 3.516, 8.723], [2.658, 3.596, 10.162], [10.328, 1.296, 8.9], [8.047, 4.34, 6.52], [5.528, 2.638, 9.533], [7.188, 3.207, 7.242], [5.518, 9.542, 6.213], [3.456, 2.063, 22.571], [10.455, 0.592, 23.964], [1.466, 7.714, 18.922], [6.951, 2.062, 22.576], [5.2, 4.55, 24.341], [5.206, 6.991, 24.392], [5.457, 3.339, 20.632], [5.207, 9.799, 24.337], [10.391, 1.299, 18.923], [5.234, 5.889, 20.425], [8.714, 5.999, 20.337], [3.423, 10.196, 20.238], [2.034, 7.644, 16.922], [10.387, 4.844, 20.241], [10.452, 4.59, 22.384], [10.45, 7.314, 22.579], [10.46, 9.841, 22.38], [8.69, 8.737, 20.776], [1.708, 9.796, 24.335], [5.276, 7.472, 19.061], [3.452, 4.591, 22.386], [3.234, 5.324, 20.462], [10.453, 2.065, 22.578], [6.974, 4.788, 20.185], [1.712, 8.849, 20.66], [3.453, 7.311, 22.582], [8.701, 4.55, 24.34], [8.73, 3.422, 20.517], [6.957, 7.31, 22.573], [1.684, 2.242, 19.094], [8.687, 7.567, 18.965], [10.498, 6.269, 18.315], [1.707, 1.738, 24.388], [3.456, 0.592, 23.962], [6.387, 5.066, 16.817], [8.699, 6.994, 24.399], [5.216, 8.556, 20.828], [6.385, 1.064, 18.475], [8.427, 0.713, 20.16], [3.459, 9.836, 22.381], [6.954, 5.844, 23.968], [8.702, 3.18, 22.866], [1.896, 1.579, 17.058], [10.287, 8.871, 18.849], [1.379, 6.184, 20.472], [0.272, 3.775, 18.515], [6.952, 0.594, 23.967], [8.703, 8.43, 22.864], [5.218, 0.651, 20.811], [1.701, 4.546, 24.34], [8.707, 9.803, 24.332], [3.315, 7.098, 19.391], [8.526, 2.17, 18.658], [1.702, 8.427, 22.864], [7.008, 8.67, 18.894], [1.678, 0.846, 20.585], [2.209, 4.973, 16.639], [5.201, 1.743, 24.394], [5.202, 3.182, 22.866], [5.206, 8.428, 22.865], [1.697, 6.988, 24.394], [6.954, 9.84, 22.383], [10.448, 5.842, 23.97], [6.84, 10.007, 20.352], [1.719, 3.614, 20.711], [1.704, 3.18, 22.864], [3.45, 5.842, 23.971], [4.597, 3.906, 16.565], [8.701, 1.743, 24.393], [6.954, 4.588, 22.385], [10.365, 10.269, 20.296], [2.23, 9.918, 18.277], [8.813, 2.245, 16.706], [3.265, 4.253, 18.7], [6.586, 6.905, 15.868], [9.992, 4.47, 15.868], [6.931, 6.205, 18.525], [9.505, 7.929, 13.931], [2.894, 7.959, 14.612], [7.404, 8.214, 15.963], [4.642, 9.414, 18.639], [5.476, 10.348, 17.409], [0.395, 7.91, 15.066], [5.236, 1.951, 19.615], [3.585, 4.814, 17.265], [7.094, 3.737, 18.411], [0.471, 4.937, 17.16], [8.534, 7.931, 16.964], [2.52, 0.207, 16.964], [6.456, 9.362, 16.375], [7.424, 4.119, 15.539], [1.745, 8.294, 15.596], [3.985, 0.28, 16.536], [8.081, 8.664, 14.684], [1.758, 9.875, 15.824], [3.622, 1.555, 19.134]]}, "run_times": ["melt and quench of 2 cells with the learned potential PET-MAD, 64 runs (168 atoms): 2,604 to 7,128 s each on 4 vCPUs (AMD EPYC, Intel Xeon).", "r²SCAN relaxation, 127 runs (168 atoms): 114 to 1,436 s each on 16 vCPUs (AMD EPYC, Intel Xeon).", "HSE06 single point, 4 runs (168 atoms): 409 to 771 s each on 16 vCPUs (AMD EPYC, Intel Xeon)."]}